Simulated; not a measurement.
{"formula": "Sc2InAl2", "space_group": "Cmmm", "property": "Bader charges", "method": {"name": "r²SCAN, with Bader's analysis of the density", "program": "our DFT code", "known_error": "In our tests on over 100 crystals, our DFT code's and VASP's mean charges of an element differed by 0.01 e in the median, and by about 0.3 e at most, in perchlorates, where our DFT code's match a calculation with all the electrons."}, "notes": ["A Bader charge is not an oxidation state: in a salt it's usually smaller, and in an alloy it also counts how the atoms share the space.", "Our own script averages the atoms' charges, and gives any maximum of the density on a bond between two like atoms of a non-metal or metalloid to those atoms.", "Electrons between the atoms, as in an electride, count as an atom's unless the density has a maximum there."], "values": {"mean_charges_e": {"Sc": 1.33, "In": -1.22, "Al": -0.72}, "mean_basin_volumes_Å3": {"Sc": 12.9, "In": 30.7, "Al": 21.4}}, "structure": {"cell": {"a": 4.411, "b": 14.083, "c": 3.196}, "sites": [["Sc", "4i", 0, 0.1196, 0], ["In", "2c", 0.5, 0, 0.5], ["Al", "4j", 0, 0.298, 0.5]], "relaxed_in": "r²SCAN", "starting_structure": "a calculated one from the Alexandria database"}, "ground_state": {"method": "r²SCAN", "program": "our DFT code", "energy_above_hull_meV_per_atom": 15, "magnetic_order": "none"}, "run_times": {"this_property": ["Our DFT code, r²SCAN single point with Bader charges (5 atoms, 864 k-points): 15 s on 4 vCPUs (AMD EPYC)."]}}